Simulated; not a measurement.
{"material": "amorphous La₀.₉Hf₀.₁O₁.₅₅ on Si", "family": "amorphous insulators on silicon, germanium and other cubic channels", "design": {"channel": "Si", "host": "La", "guest": "Hf", "share": 0.1, "nitrogen": 0}, "what": "one periodic stack of amorphous La₀.₉Hf₀.₁O₁.₅₅ and Si(001), with two interfaces", "formula": "Hf4La36O78Si88", "method": "A stack is periodic, with two abrupt interfaces on Si(001), and has no native oxide, interlayer, hydrogen or fixed charge. The insulator has just enough extra anions to take the electrons of the faces' cut bonds. The insulator was melted and quenched between the faces by the learned potential PET-MAD, with every mass set to 25 u, under restraints that keep the channel whole, its back bonds free of anions, the anions apart and the film unpolarised. Then r²SCAN relaxed it for up to about eight steps at one k-point, with the channel's inner planes held, and lined up the two sides by the potentials at their atoms. The insulator's edges are medians over 6 cells of the glass alone, which PET-MAD quenched and r²SCAN relaxed. They are from PBE0 with 1/ε∞ of exact exchange, in one snapshot of PET-MAD's zero-point and 300 K vibrations. The channel's edges are HSE06's at r²SCAN's lattice, with the valence edge raised as spin–orbit coupling raises r²SCAN's. The code is our DFT code, but for the channel's lattice and spin–orbit shift and the glass's ε∞, which are VASP's.", "check_against_measurements": {"summary": "This method failed its check, against internal photoemission from one group on 12 channels and photoemission from seven groups on silicon. Between channels, a change in the insulator's conduction edge over the channel's valence edge was 0.68 eV off (root mean square), where 0.5 was allowed and predicting no change gives 0.70. A change of insulator was 0.69 eV off for electrons, against 0.64, and 0.87 for holes, against 0.92. Without silica, both were about twice as far off as predicting no change. Against internal photoemission, the conduction edges of insulators other than silica lay 0.5 eV too low on silicon, on average, and 0.5 eV too high on germanium. Barriers for holes were 0.7 eV too high on average, and Al₂O₃'s and HfO₂'s on silicon 0.9 to 2.3 eV too high. Nine of the alloy channels weren't compared, SiGe among them. The channel's gap, which the barrier for electrons subtracts, is unchecked, as are the density, the permittivity and the bonds.", "properties": {}}, "caveats": ["The potential feels no long-range field, and it sets where the ions near the interface end up, and so the interface's dipole. Melting eight pairs again in r²SCAN moved their mean barriers by up to 0.7 eV, and the standard errors leave that out.", "A stack has a gap if r²SCAN gives it over 0.3 eV at its one k-point. The others are averaged in, and the mean is unsound if they are the majority.", "By our own rule, a cell is partly crystallised if its cations' strongest Bragg peak is over half a perfect crystal's. Glassy ones have 0.15 to 0.4 of it, and some lie between.", "The hybrid's gaps of these glasses can miss those of real films by about 2 eV either way. Silica's is 9.9 eV against a measured 8.9 (Afanas'ev and Stesmans, 2000)."], "against_photoemission": "This very pair wasn't compared. In the check's AlLaO₃ on Si, the insulator's conduction edge over the channel's valence edge is within 0.1 eV of one group's measured value, and the barrier for holes is 0.36 eV above what follows from that group's gap of the insulator. In the check's LaLuO₃ on Si, the insulator's conduction edge over the channel's valence edge is 0.12 eV below one group's measured value, and the barrier for holes is 0.21 eV above what follows from that group's gap of the insulator. In the check's LaScO₃ on Si, the insulator's conduction edge over the channel's valence edge is 0.18 eV below one group's measured value, and the barrier for holes is within 0.1 eV of what follows from that group's gap of the insulator. This design may miss by another amount.", "this_stack": {"electron_barrier_ev": 1.638, "hole_barrier_ev": 2.406, "r2scan_gap_at_one_k_point_ev": 1.065}, "mean_of_all_stacks": {"electron_barrier_ev": 1.825, "hole_barrier_ev": 2.216, "percent_with_a_gap": 100.0}, "partly_crystallised": false, "strongest_bragg_peak_of_the_cations": 0.375, "mean_atom_of_the_channel_faces": {"bonds_to_insulator_anions": 2.0, "bonds_to_insulator_cations": 0.0, "bonds_along_the_face": 0.0, "share_with_under_four_bonds": 0.0}, "largest_force_left_ev_angstrom": 0.276, "quench_ps": 13.8, "structure_from_learned_potential": {"lattice_angstrom": [[10.88, 0.0, 0.0], [0.0, 10.88, 0.0], [0.0, 0.0, 31.906]], "sites_fractional": [["Si", 0.9884, 0.9755, 0.4308], ["Si", 0.2699, 0.2615, 0.4296], ["Si", 0.9931, 0.4536, 0.426], ["Si", 0.2776, 0.7451, 0.4286], ["Si", 0.4651, 0.9717, 0.4325], ["Si", 0.7754, 0.2535, 0.4253], ["Si", 0.4852, 0.4725, 0.4272], ["Si", 0.7875, 0.7637, 0.4275], ["Si", 0.1334, 0.3611, 0.3821], ["Si", 0.3732, 0.1163, 0.3865], ["Si", 0.13, 0.8637, 0.388], ["Si", 0.385, 0.6169, 0.383], ["Si", 0.6289, 0.3657, 0.3859], ["Si", 0.8815, 0.1119, 0.3839], ["Si", 0.6278, 0.873, 0.3905], ["Si", 0.8889, 0.617, 0.3859], ["Si", 0.9998, 0.2434, 0.3406], ["Si", 0.2457, 0.9966, 0.3429], ["Si", 0.0041, 0.7477, 0.342], ["Si", 0.25, 0.4996, 0.341], ["Si", 0.4991, 0.2449, 0.3427], ["Si", 0.7455, 0.9964, 0.3427], ["Si", 0.5058, 0.7514, 0.3427], ["Si", 0.7503, 0.4993, 0.3431], ["Si", 0.125, 0.125, 0.2984], ["Si", 0.375, 0.375, 0.2984], ["Si", 0.125, 0.625, 0.2984], ["Si", 0.375, 0.875, 0.2984], ["Si", 0.625, 0.125, 0.2984], ["Si", 0.875, 0.375, 0.2984], ["Si", 0.625, 0.625, 0.2984], ["Si", 0.875, 0.875, 0.2984], ["Si", 0.0, 0.0, 0.2557], ["Si", 0.25, 0.25, 0.2557], ["Si", 0.0, 0.5, 0.2557], ["Si", 0.25, 0.75, 0.2557], ["Si", 0.5, 0.0, 0.2557], ["Si", 0.75, 0.25, 0.2557], ["Si", 0.5, 0.5, 0.2557], ["Si", 0.75, 0.75, 0.2557], ["Si", 0.125, 0.375, 0.2131], ["Si", 0.375, 0.125, 0.2131], ["Si", 0.125, 0.875, 0.2131], ["Si", 0.375, 0.625, 0.2131], ["Si", 0.625, 0.375, 0.2131], ["Si", 0.875, 0.125, 0.2131], ["Si", 0.625, 0.875, 0.2131], ["Si", 0.875, 0.625, 0.2131], ["Si", 0.0, 0.25, 0.1705], ["Si", 0.25, 0.0, 0.1705], ["Si", 0.0, 0.75, 0.1705], ["Si", 0.25, 0.5, 0.1705], ["Si", 0.5, 0.25, 0.1705], ["Si", 0.75, 0.0, 0.1705], ["Si", 0.5, 0.75, 0.1705], ["Si", 0.75, 0.5, 0.1705], ["Si", 0.125, 0.125, 0.1279], ["Si", 0.375, 0.375, 0.1279], ["Si", 0.125, 0.625, 0.1279], ["Si", 0.375, 0.875, 0.1279], ["Si", 0.625, 0.125, 0.1279], ["Si", 0.875, 0.375, 0.1279], ["Si", 0.625, 0.625, 0.1279], ["Si", 0.875, 0.875, 0.1279], ["Si", 0.0035, 0.9969, 0.0846], ["Si", 0.2551, 0.2459, 0.0841], ["Si", 0.0002, 0.5019, 0.0863], ["Si", 0.2451, 0.7549, 0.0859], ["Si", 0.4989, 0.0031, 0.0845], ["Si", 0.7472, 0.2544, 0.0861], ["Si", 0.4996, 0.5016, 0.0844], ["Si", 0.7496, 0.7517, 0.0845], ["Si", 0.1313, 0.3792, 0.0454], ["Si", 0.3776, 0.1237, 0.0379], ["Si", 0.1277, 0.877, 0.039], ["Si", 0.3727, 0.6329, 0.0451], ["Si", 0.627, 0.3802, 0.0409], ["Si", 0.8786, 0.1295, 0.0465], ["Si", 0.6294, 0.8828, 0.0421], ["Si", 0.8798, 0.6298, 0.0427], ["Si", 0.9858, 0.2733, 0.0068], ["Si", 0.2669, 0.9811, 0.9935], ["Si", 0.0272, 0.725, 0.9981], ["Si", 0.2372, 0.5191, 0.0028], ["Si", 0.5319, 0.2305, 0.9988], ["Si", 0.748, 0.0251, 0.0017], ["Si", 0.4775, 0.7774, 0.004], ["Si", 0.7764, 0.4868, 0.0007], ["O", 0.2806, 0.1785, 0.6476], ["La", 0.1566, 0.3275, 0.6081], ["La", 0.9604, 0.8119, 0.6829], ["La", 0.5806, 0.4636, 0.8339], ["La", 0.9049, 0.8876, 0.5551], ["O", 0.1563, 0.5567, 0.5557], ["O", 0.9439, 0.3368, 0.5764], ["O", 0.7612, 0.5356, 0.9527], ["O", 0.2448, 0.0508, 0.8076], ["O", 0.3554, 0.3468, 0.5775], ["O", 0.2195, 0.2273, 0.4763], ["La", 0.0387, 0.6569, 0.5017], ["O", 0.277, 0.7212, 0.7595], ["O", 0.3707, 0.4694, 0.8708], ["La", 0.4958, 0.4708, 0.616], ["Hf", 0.6076, 0.8327, 0.8414], ["La", 0.8885, 0.5803, 0.8092], ["O", 0.929, 0.6427, 0.7364], ["O", 0.8824, 0.3559, 0.4381], ["La", 0.0312, 0.4581, 0.7154], ["O", 0.0246, 0.1973, 0.6542], ["O", 0.5398, 0.7016, 0.9659], ["O", 0.0477, 0.9417, 0.8846], ["O", 0.4169, 0.0701, 0.7334], ["O", 0.1783, 0.7889, 0.652], ["La", 0.1514, 0.0147, 0.6292], ["O", 0.8739, 0.1829, 0.8908], ["O", 0.9635, 0.0986, 0.7826], ["O", 0.1412, 0.195, 0.8809], ["O", 0.9011, 0.314, 0.7485], ["O", 0.8805, 0.3762, 0.9921], ["La", 0.7405, 0.7652, 0.9377], ["O", 0.6645, 0.5523, 0.5861], ["La", 0.6237, 0.6578, 0.5228], ["O", 0.6969, 0.4892, 0.7741], ["O", 0.6337, 0.2051, 0.5739], ["O", 0.3727, 0.3723, 0.4397], ["O", 0.8012, 0.4295, 0.8528], ["O", 0.7511, 0.6888, 0.4686], ["O", 0.2286, 0.742, 0.8844], ["La", 0.324, 0.2939, 0.9116], ["O", 0.0286, 0.5608, 0.8816], ["La", 0.2391, 0.0215, 0.515], ["La", 0.9121, 0.4126, 0.9115], ["La", 0.1463, 0.2494, 0.803], ["O", 0.4248, 0.6028, 0.5508], ["O", 0.5375, 0.5253, 0.6963], ["O", 0.5458, 0.8071, 0.7019], ["La", 0.7991, 0.2272, 0.8104], ["O", 0.8044, 0.149, 0.6912], ["O", 0.131, 0.6188, 0.9878], ["La", 0.2801, 0.9615, 0.8725], ["La", 0.8303, 0.1685, 0.6161], ["O", 0.9742, 0.7594, 0.9518], ["O", 0.086, 0.4726, 0.7918], ["O", 0.7887, 0.7145, 0.6528], ["La", 0.2679, 0.7338, 0.584], ["O", 0.8569, 0.0923, 0.5456], ["O", 0.5169, 0.5234, 0.4735], ["O", 0.6095, 0.2577, 0.8504], ["O", 0.2374, 0.6699, 0.4702], ["La", 0.6982, 0.3522, 0.711], ["La", 0.3486, 0.2832, 0.7084], ["Hf", 0.0222, 0.1019, 0.9138], ["La", 0.6137, 0.8054, 0.6243], ["O", 0.8888, 0.8671, 0.4473], ["O", 0.937, 0.9557, 0.622], ["O", 0.6394, 0.1249, 0.9872], ["O", 0.1174, 0.8428, 0.5402], ["O", 0.4992, 0.2726, 0.9517], ["O", 0.3733, 0.8728, 0.9824], ["O", 0.1373, 0.2496, 0.7317], ["La", 0.3186, 0.4659, 0.5134], ["O", 0.6184, 0.0107, 0.6406], ["O", 0.4495, 0.8977, 0.8224], ["O", 0.8139, 0.8932, 0.7305], ["O", 0.6428, 0.197, 0.7621], ["O", 0.2076, 0.0315, 0.9501], ["O", 0.3002, 0.4683, 0.9602], ["La", 0.8617, 0.534, 0.6042], ["O", 0.3323, 0.9632, 0.5811], ["O", 0.7175, 0.7495, 0.7979], ["O", 0.708, 0.0007, 0.8305], ["O", 0.0537, 0.4634, 0.473], ["La", 0.8869, 0.902, 0.7992], ["O", 0.5589, 0.6627, 0.8681], ["La", 0.6535, 0.0745, 0.5197], ["O", 0.1317, 0.1454, 0.5616], ["La", 0.4742, 0.1333, 0.8053], ["O", 0.7494, 0.1969, 0.4712], ["O", 0.6756, 0.8637, 0.553], ["O", 0.0386, 0.0363, 0.4741], ["La", 0.639, 0.1069, 0.9037], ["O", 0.607, 0.8966, 0.9017], ["La", 0.2193, 0.6132, 0.8167], ["La", 0.2639, 0.9372, 0.7481], ["O", 0.8085, 0.9812, 0.9578], ["O", 0.5301, 0.28, 0.6637], ["O", 0.4194, 0.1175, 0.8829], ["La", 0.4652, 0.1392, 0.6105], ["O", 0.3512, 0.3037, 0.7878], ["O", 0.0799, 0.9897, 0.7084], ["O", 0.8834, 0.673, 0.5503], ["O", 0.045, 0.7466, 0.8217], ["Hf", 0.0288, 0.7488, 0.8871], ["La", 0.9775, 0.2361, 0.5107], ["La", 0.3619, 0.6515, 0.695], ["O", 0.366, 0.8603, 0.4453], ["Hf", 0.9785, 0.1505, 0.7161], ["O", 0.4773, 0.0355, 0.4784], ["La", 0.635, 0.0162, 0.7124], ["La", 0.3925, 0.6343, 0.9154], ["O", 0.845, 0.7563, 0.8747], ["La", 0.6966, 0.6732, 0.7254], ["O", 0.8587, 0.4401, 0.6697], ["O", 0.0346, 0.2305, 0.9611], ["O", 0.4347, 0.6822, 0.6292], ["O", 0.2384, 0.4585, 0.6758]]}, "structure_after_r2scan": {"lattice_angstrom": [[10.88, 0.0, 0.0], [0.0, 10.88, 0.0], [0.0, 0.0, 31.906]], "sites_fractional": [["Si", 0.9792, 0.9865, 0.4293], ["Si", 0.2666, 0.2692, 0.4282], ["Si", 0.9899, 0.4625, 0.4251], ["Si", 0.2673, 0.7571, 0.4248], ["Si", 0.4624, 0.9776, 0.4307], ["Si", 0.7702, 0.2619, 0.4236], ["Si", 0.4784, 0.4813, 0.4257], ["Si", 0.7859, 0.7639, 0.4253], ["Si", 0.1299, 0.3672, 0.3816], ["Si", 0.3719, 0.1229, 0.3856], ["Si", 0.1249, 0.877, 0.3863], ["Si", 0.3775, 0.6231, 0.3816], ["Si", 0.6242, 0.3737, 0.3852], ["Si", 0.8743, 0.1188, 0.3825], ["Si", 0.6242, 0.8744, 0.39], ["Si", 0.8873, 0.6211, 0.3837], ["Si", 0.9996, 0.2454, 0.3402], ["Si", 0.2476, 0.0008, 0.3417], ["Si", 0.0048, 0.7513, 0.3411], ["Si", 0.2491, 0.5001, 0.3401], ["Si", 0.4995, 0.2477, 0.342], ["Si", 0.7443, 0.996, 0.342], ["Si", 0.5045, 0.7519, 0.342], ["Si", 0.7503, 0.5006, 0.3421], ["Si", 0.125, 0.125, 0.2984], ["Si", 0.375, 0.375, 0.2984], ["Si", 0.125, 0.625, 0.2984], ["Si", 0.375, 0.875, 0.2984], ["Si", 0.625, 0.125, 0.2984], ["Si", 0.875, 0.375, 0.2984], ["Si", 0.625, 0.625, 0.2984], ["Si", 0.875, 0.875, 0.2984], ["Si", 0.0, 0.0, 0.2557], ["Si", 0.25, 0.25, 0.2557], ["Si", 0.0, 0.5, 0.2557], ["Si", 0.25, 0.75, 0.2557], ["Si", 0.5, 0.0, 0.2557], ["Si", 0.75, 0.25, 0.2557], ["Si", 0.5, 0.5, 0.2557], ["Si", 0.75, 0.75, 0.2557], ["Si", 0.125, 0.375, 0.2131], ["Si", 0.375, 0.125, 0.2131], ["Si", 0.125, 0.875, 0.2131], ["Si", 0.375, 0.625, 0.2131], ["Si", 0.625, 0.375, 0.2131], ["Si", 0.875, 0.125, 0.2131], ["Si", 0.625, 0.875, 0.2131], ["Si", 0.875, 0.625, 0.2131], ["Si", 0.0, 0.25, 0.1705], ["Si", 0.25, 0.0, 0.1705], ["Si", 0.0, 0.75, 0.1705], ["Si", 0.25, 0.5, 0.1705], ["Si", 0.5, 0.25, 0.1705], ["Si", 0.75, 0.0, 0.1705], ["Si", 0.5, 0.75, 0.1705], ["Si", 0.75, 0.5, 0.1705], ["Si", 0.125, 0.125, 0.1279], ["Si", 0.375, 0.375, 0.1279], ["Si", 0.125, 0.625, 0.1279], ["Si", 0.375, 0.875, 0.1279], ["Si", 0.625, 0.125, 0.1279], ["Si", 0.875, 0.375, 0.1279], ["Si", 0.625, 0.625, 0.1279], ["Si", 0.875, 0.875, 0.1279], ["Si", 0.0024, 0.9976, 0.0844], ["Si", 0.254, 0.2463, 0.0843], ["Si", 0.9991, 0.5013, 0.0867], ["Si", 0.2435, 0.7559, 0.0855], ["Si", 0.5011, 0.0006, 0.0838], ["Si", 0.7452, 0.2553, 0.0858], ["Si", 0.4986, 0.5014, 0.0845], ["Si", 0.7488, 0.7525, 0.084], ["Si", 0.1261, 0.3766, 0.0452], ["Si", 0.3765, 0.1217, 0.0389], ["Si", 0.1238, 0.8775, 0.0378], ["Si", 0.3699, 0.6307, 0.0452], ["Si", 0.6226, 0.3791, 0.04], ["Si", 0.8761, 0.1299, 0.0463], ["Si", 0.6289, 0.8793, 0.0389], ["Si", 0.8786, 0.6283, 0.0431], ["Si", 0.9791, 0.2737, 0.0055], ["Si", 0.2679, 0.9818, 0.9936], ["Si", 0.0218, 0.7238, 0.9973], ["Si", 0.2299, 0.5196, 0.004], ["Si", 0.5263, 0.2273, 0.9982], ["Si", 0.7488, 0.0298, 0.9993], ["Si", 0.471, 0.7708, 0.0015], ["Si", 0.7725, 0.4878, 0.0012], ["O", 0.26, 0.2062, 0.6445], ["La", 0.1446, 0.3627, 0.6066], ["La", 0.9343, 0.8277, 0.6812], ["La", 0.5107, 0.451, 0.8255], ["La", 0.8877, 0.9227, 0.5532], ["O", 0.1414, 0.5834, 0.5534], ["O", 0.9365, 0.373, 0.5738], ["O", 0.7518, 0.5398, 0.9537], ["O", 0.2204, 0.0672, 0.8057], ["O", 0.3394, 0.3894, 0.5762], ["O", 0.2104, 0.231, 0.4732], ["La", 0.0149, 0.6776, 0.5002], ["O", 0.2475, 0.7329, 0.7556], ["O", 0.3248, 0.4534, 0.8725], ["La", 0.5015, 0.4698, 0.6158], ["Hf", 0.569, 0.8302, 0.8407], ["La", 0.8514, 0.5876, 0.8075], ["O", 0.8913, 0.6399, 0.7313], ["O", 0.8796, 0.3624, 0.4351], ["La", 0.0099, 0.4646, 0.7151], ["O", 0.0031, 0.2281, 0.6568], ["O", 0.5224, 0.6952, 0.9613], ["O", 0.0147, 0.9437, 0.8855], ["O", 0.3871, 0.0786, 0.7304], ["O", 0.167, 0.8103, 0.654], ["La", 0.1289, 0.0401, 0.6295], ["O", 0.8354, 0.1877, 0.8891], ["O", 0.931, 0.1094, 0.7817], ["O", 0.1048, 0.1901, 0.8807], ["O", 0.8709, 0.3293, 0.7453], ["O", 0.8756, 0.3775, 0.9907], ["La", 0.7242, 0.7679, 0.9386], ["O", 0.6408, 0.5889, 0.5794], ["La", 0.6051, 0.6969, 0.5164], ["O", 0.6579, 0.498, 0.7742], ["O", 0.6031, 0.2555, 0.5771], ["O", 0.3682, 0.3801, 0.439], ["O", 0.7958, 0.4255, 0.8489], ["O", 0.7608, 0.6867, 0.4672], ["O", 0.2006, 0.7492, 0.8827], ["La", 0.2865, 0.2764, 0.9189], ["O", 0.0115, 0.5642, 0.8785], ["La", 0.2195, 0.0348, 0.5137], ["La", 0.8931, 0.4198, 0.909], ["La", 0.1366, 0.2682, 0.8059], ["O", 0.3986, 0.6724, 0.5367], ["O", 0.5039, 0.5279, 0.6935], ["O", 0.5187, 0.8162, 0.6952], ["La", 0.771, 0.2403, 0.8094], ["O", 0.783, 0.1536, 0.6902], ["O", 0.1294, 0.6217, 0.9857], ["La", 0.2436, 0.9718, 0.8718], ["La", 0.8104, 0.2192, 0.6187], ["O", 0.9615, 0.7563, 0.9517], ["O", 0.0644, 0.4855, 0.7873], ["O", 0.7615, 0.7263, 0.651], ["La", 0.2478, 0.7585, 0.5821], ["O", 0.8311, 0.1307, 0.5485], ["O", 0.5109, 0.5397, 0.4707], ["O", 0.5815, 0.2632, 0.8483], ["O", 0.213, 0.6836, 0.4644], ["La", 0.6662, 0.3638, 0.7119], ["La", 0.326, 0.2981, 0.7079], ["Hf", 0.974, 0.1012, 0.9138], ["La", 0.5872, 0.8118, 0.6194], ["O", 0.8863, 0.8702, 0.4427], ["O", 0.9278, 0.9633, 0.6214], ["O", 0.6375, 0.1262, 0.9852], ["O", 0.0983, 0.8624, 0.5355], ["O", 0.4825, 0.2611, 0.9512], ["O", 0.3685, 0.8701, 0.9824], ["O", 0.1159, 0.2603, 0.7349], ["La", 0.305, 0.5073, 0.5105], ["O", 0.588, 0.0177, 0.6352], ["O", 0.4142, 0.9017, 0.8215], ["O", 0.782, 0.8967, 0.729], ["O", 0.6151, 0.2027, 0.7599], ["O", 0.2176, 0.0388, 0.95], ["O", 0.2893, 0.4612, 0.962], ["La", 0.8374, 0.5619, 0.6008], ["O", 0.3091, 0.9844, 0.5799], ["O", 0.6873, 0.7588, 0.7973], ["O", 0.665, 0.0053, 0.8286], ["O", 0.0446, 0.4772, 0.4724], ["La", 0.8493, 0.9149, 0.7984], ["O", 0.4982, 0.6583, 0.858], ["La", 0.6321, 0.1133, 0.5225], ["O", 0.1107, 0.1636, 0.5594], ["La", 0.4525, 0.1277, 0.8032], ["O", 0.7401, 0.2084, 0.4695], ["O", 0.6595, 0.8985, 0.547], ["O", 0.0169, 0.05, 0.4735], ["La", 0.6069, 0.1109, 0.9011], ["O", 0.5875, 0.8916, 0.9005], ["La", 0.189, 0.631, 0.814], ["La", 0.232, 0.9483, 0.7462], ["O", 0.8158, 0.9955, 0.9548], ["O", 0.509, 0.2735, 0.6672], ["O", 0.3909, 0.1237, 0.8804], ["La", 0.4424, 0.1533, 0.6097], ["O", 0.3466, 0.3232, 0.7869], ["O", 0.0501, 0.0045, 0.7071], ["O", 0.8679, 0.7082, 0.5503], ["O", 0.0112, 0.7595, 0.8199], ["Hf", 0.0037, 0.7505, 0.886], ["La", 0.9653, 0.2585, 0.5113], ["La", 0.3316, 0.6672, 0.6894], ["O", 0.3633, 0.8656, 0.4418], ["Hf", 0.9527, 0.1652, 0.7173], ["O", 0.4767, 0.0425, 0.4761], ["La", 0.6064, 0.0298, 0.7069], ["La", 0.3582, 0.6251, 0.9136], ["O", 0.8175, 0.7442, 0.876], ["La", 0.6649, 0.6873, 0.7238], ["O", 0.7911, 0.4222, 0.6548], ["O", 0.0239, 0.2266, 0.9595], ["O", 0.413, 0.6758, 0.6236], ["O", 0.202, 0.4727, 0.6745]]}, "definitions": "The barrier for holes is the channel's valence edge less the insulator's, and that for electrons is the insulator's conduction edge less the channel's. By our own rule, the glass's valence edge passes over one filled level for every 20 anions, which in oxides usually puts it 0.2 to 0.7 eV under the highest, and with nitrogen can put it further. Its conduction edge passes over up to as many empty levels that are spread over fewer than ten atoms.", "run_times": ["r²SCAN and HSE06 on the channel's crystal in our DFT code (8 atoms): 26 s on 16 vCPUs (Intel Xeon).", "melt, quench and vibrations of the glass with PET-MAD, 6 runs (92 atoms): 702 to 2,034 s each on 4 vCPUs (AMD EPYC, Intel Xeon).", "r²SCAN relaxation of the glass in our DFT code, 6 runs (92 atoms): 170 to 773 s each on 16 vCPUs (AMD EPYC, Intel Xeon).", "levels of the glass in our DFT code, once with HSE06 and twice with dielectric-dependent PBE0, 6 runs (92 atoms): 469 to 843 s each on 16 vCPUs (AMD EPYC, Intel Xeon).", "melt and quench of the insulator on the channel with PET-MAD, 10 runs (206 atoms): 466 to 1,811 s each on 16 vCPUs (AMD EPYC, Intel Xeon).", "r²SCAN relaxation of the stack in our DFT code, 10 runs (206 atoms): 131 to 297 s each on 16 vCPUs (AMD EPYC, Intel Xeon)."]}